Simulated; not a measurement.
{"formula": "Ba2Pd2Si", "space_group": "Fdd2", "property": "relaxed structure and formation energy", "method": {"name": "r²SCAN", "program": "dft", "known_error": "On alloys and other crystals with few anions or none in our tests, it missed measured formation enthalpies by 0.05 eV per atom and volumes by 1.5% on average. Its competing phases and elements may have used any of our builds. Put on one zero, their energies agreed within 0.13 meV per atom in nine of ten, but about one magnetic run in fifty ended in another state."}, "notes": ["A learned potential took the relaxation's first steps, and DFT finished it. No distortion of lower symmetry was looked for, except any that an order of spins or orbitals brings, so the crystal may be unstable against one.", "The hull is built from a list of measured and predicted phases of these elements, in the same method. Most of those were relaxed by a learned potential and then loosely by DFT, which in a few left the potential's cell as it was.", "In our tests the cohesive energies of 22 transition metals missed by 0.4 eV per atom on average, and a compound carries its elements' errors in proportion.", "The formation energy is relative to bcc Ba, fcc Pd (ferromagnetic in r²SCAN, unlike the real metal; the moments lower that metal by about 10 meV per Pd atom) and diamond Si.", "Our list of phases has no other structure of this formula, so none was compared."], "caution": "Some of these results are doubtful; see the notes after them.", "values": {"formation_energy_eV_per_atom": -0.68, "energy_above_hull_meV_per_atom": 38, "cohesive_energy_eV_per_atom": 4.07, "band_gap_eV": 0.0, "states_at_fermi_level_per_eV_per_atom": 0.1, "unenhanced_sommerfeld_coefficient_mJ_per_K2_per_mol_of_atoms": 0.24, "density_g_per_cm3": 6.61, "volume_Å3_per_atom": 25.9, "magnetic_order": "none", "dimensions_of_bonding": 3, "is_polar": true, "nearest_neighbours_Å": {"Pd–Si": 2.53, "Ba–Pd": 3.2}, "neighbours": {"Ba": "6 Pd at 3.20 to 3.49 Å, 4 Si at 3.45 to 3.92 Å and 5 Ba (4 at 3.88 and 1 at 3.97 Å)", "Pd": "2 Si at 2.53 and 2.55 Å (155° apart), 2 Pd at 3.12 Å and 6 Ba at 3.20 to 3.49 Å", "Si": "4 Pd (2 at 2.53 and 2 at 2.55 Å) and 8 Ba at 3.45 to 3.92 Å [icosahedron]"}, "lowest_mixture_of_other_formulas": [{"formula": "BaPdSi", "space_group": "P2_13", "share_of_atoms": 0.6, "formation_energy_eV_per_atom": -0.803, "structure_is_from": "the Materials Project"}, {"formula": "BaPd", "space_group": "P6_3/mmc", "share_of_atoms": 0.4, "formation_energy_eV_per_atom": -0.589, "structure_is_from": "the Materials Project"}], "energy_above_that_mixture_meV_per_atom": 38}, "structure": {"cell": {"a": 10.798, "b": 15.46, "c": 6.207}, "sites": [["Ba", "16b", 0.0805, 0.2, 0], ["Pd", "16b", 0.0943, 0.1294, 0.4916], ["Si", "8a", 0, 0, 0.2948]], "relaxed_in": "r²SCAN", "before_relaxation": {"source": "a guess, made by putting other elements into a structure that a learned potential had relaxed, and scaling its cell", "space_group": "Fdd2", "cell": {"a": 10.738, "b": 15.975, "c": 6.239}, "sites": [["Ba", "16b", 0.0826, 0.2026, 0], ["Pd", "16b", 0.0934, 0.1279, 0.4908], ["Si", "8a", 0, 0, 0.2827]]}}, "notes_on_the_results": {"notes": ["The states at the Fermi level are averaged over about 0.1 eV. Its bands overlap so little that this average may be what gives it most of them, so they and the Sommerfeld coefficient are only rough.", "No lower state came from starting with parallel spins.", "It has no gap, as the valence and conduction bands overlap, by at least 0.14 eV.", "Its bands, in r²SCAN, touch or overlap only slightly, and that functional can close a real gap."]}, "run_times": {"relaxation_and_ground_state": ["The learned potential PET-MAD, first guess at the structure, which DFT may not use (10 atoms): 10 s on 4 vCPUs (AMD EPYC).", "r²SCAN single point, 5 runs (10 atoms): from 10 s (144 k-points, light settings) to 41 s (384 k-points) on 4 vCPUs (AMD EPYC), summing to 2.0 min.", "r²SCAN relaxation (10 atoms, 144 k-points, 6 steps): 20 s on 16 vCPUs (AMD EPYC).", "r²SCAN single point with band energies, 3 runs (10 atoms, 240 k-points): from 11 s (bands at 44 k-points) to 43 s (bands at 589 k-points) on 16 vCPUs (AMD EPYC), summing to 74 s.", "r²SCAN single point with band energies (10 atoms, 240 k-points, bands at 10 k-points): 26 s on 4 vCPUs (AMD EPYC).", "Together these used 36 vCPU-minutes."]}}